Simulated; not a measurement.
{"formula": "Ba(AsF6)2", "space_group": "P1", "property": "relaxed structure and formation energy", "method": {"name": "r²SCAN+rVV10", "program": "dft", "known_error": "On layered crystals in our tests, it missed measured formation enthalpies by 0.08 eV per atom and volumes by 1.9% on average; but in 131 F-rich crystals, r²SCAN+rVV10, mostly without a U, made every volume smaller than the measured one, by 6% on average. Its competing phases and elements may have used any of our builds. Put on one zero, their energies agreed within 0.13 meV per atom in nine of ten, but about one magnetic run in fifty ended in another state."}, "notes": ["A learned potential took the relaxation's first steps, and DFT finished it. No distortion of lower symmetry was looked for, except any that an order of spins or orbitals brings, so the crystal may be unstable against one.", "The hull is built from a list of measured and predicted phases of these elements, in the same method. Most of those were relaxed by a learned potential and then loosely by DFT, which in a few left the potential's cell as it was.", "A label such as As1 counts that element's sites, in the structure's order.", "The formation energy is relative to bcc Ba, grey As and F₂ molecules.", "The gap of a halide in r²SCAN+rVV10 is typically 25 to 35% too narrow, by our tests."], "values": {"formation_energy_eV_per_atom": -2.774, "energy_above_hull_meV_per_atom": 0, "cohesive_energy_eV_per_atom": 4.04, "band_gap_eV": 6.42, "gap_is_direct": false, "least_direct_gap_eV": 6.46, "density_g_per_cm3": 4.05, "volume_Å3_per_atom": 14.07, "magnetic_order": "none", "dimensions_of_bonding": 2, "is_polar": true, "nearest_neighbours_Å": {"As–F": 1.68, "Ba–F": 2.76}, "neighbours": {"Ba": "12 F at 2.76 to 2.95 Å", "As1 and As2": "6 F at 1.68 to 1.82 Å [AsF₆ octahedron, angles 84 to 96°]", "F1, F5, F7 and F9": "1 As at 1.80 to 1.82 Å and 2 Ba at 2.76 to 2.95 Å", "F2, F3, F10 and F12": "1 As at 1.74 to 1.75 Å and 1 Ba at 2.80 to 2.85 Å", "F4, F6, F8 and F11": "1 As at 1.68 to 1.70 Å"}, "lowest_mixture_of_other_formulas": [{"formula": "Ba(AsF6)F", "space_group": "P-1", "share_of_atoms": 0.6, "formation_energy_eV_per_atom": -3.061, "structure_is_by_analogy": true}, {"formula": "AsF5", "space_group": "P6_3/mmc", "share_of_atoms": 0.4, "formation_energy_eV_per_atom": -2.247, "structure_is_from": "the Materials Project"}], "energy_above_that_mixture_meV_per_atom": -38}, "structure": {"cell": {"a": 4.907, "b": 5.307, "c": 9.556, "alpha": 76.6, "beta": 74.54, "gamma": 62.52}, "sites": [["Ba", "1a", 0, 0, 0], ["As", "1a", 0.4859, 0.5433, 0.2646], ["As", "1a", 0.9002, 0.6747, 0.7371], ["F", "1a", 0.0508, 0.512, 0.9065], ["F", "1a", 0.1001, 0.8836, 0.7138], ["F", "1a", 0.0845, 0.7476, 0.2861], ["F", "1a", 0.2105, 0.407, 0.652], ["F", "1a", 0.4546, 0.4612, 0.0965], ["F", "1a", 0.4509, 0.2412, 0.3538], ["F", "1a", 0.5191, 0.8523, 0.1496], ["F", "1a", 0.5228, 0.6446, 0.4104], ["F", "1a", 0.5892, 0.9331, 0.8489], ["F", "1a", 0.6913, 0.4653, 0.7942], ["F", "1a", 0.7356, 0.8453, 0.5885], ["F", "1a", 0.8889, 0.3548, 0.2093]], "relaxed_in": "r²SCAN+rVV10", "before_relaxation": {"source": "a guess, made by putting other elements into another crystal's structure, and relaxing or resizing it with learned potentials", "space_group": "P1", "cell": {"a": 5.027, "b": 5.374, "c": 9.629, "alpha": 75.78, "beta": 75.01, "gamma": 62.88}, "sites": [["Ba", "1a", 0, 0, 0], ["As", "1a", 0.5062, 0.537, 0.2616], ["As", "1a", 0.8695, 0.6929, 0.7398], ["F", "1a", 0.0323, 0.5244, 0.905], ["F", "1a", 0.0577, 0.9075, 0.7152], ["F", "1a", 0.1162, 0.7385, 0.2877], ["F", "1a", 0.1707, 0.4427, 0.6499], ["F", "1a", 0.4606, 0.4625, 0.0971], ["F", "1a", 0.4749, 0.2352, 0.352], ["F", "1a", 0.5333, 0.8475, 0.147], ["F", "1a", 0.5595, 0.6279, 0.4046], ["F", "1a", 0.5705, 0.9379, 0.8533], ["F", "1a", 0.676, 0.4749, 0.798], ["F", "1a", 0.6928, 0.8666, 0.5954], ["F", "1a", 0.8967, 0.3528, 0.203]]}}, "notes_on_the_results": {"notes": ["Through its 12 F, Ba shares faces with 2 As, edges with 2 Ba and 2 As, and corners with 4 Ba and 2 As. Through its 6 F, each As shares a face with 1 Ba, an edge with 1 Ba, and a corner with 1 Ba.", "The strongest bonds, judged by their lengths, form layers, and the shortest contact between those is F–F at 2.80 Å.", "No moments survive from a start with parallel spins.", "The band gap is indirect, from the zone-boundary point k = (0, 0.5, 0.5) to Γ. The least direct gap lies at Γ. Here k is in the reciprocal axes of the conventional cell."]}, "run_times": {"relaxation_and_ground_state": ["The learned potential PET-MAD, first guess at the structure, which DFT may not use (15 atoms): 20 s on 4 vCPUs (AMD EPYC).", "r²SCAN+rVV10 single point (15 atoms, 60 k-points, spin-polarised): 8 s on 16 vCPUs (AMD EPYC).", "r²SCAN+rVV10 relaxation, 2 runs (15 atoms): 17 s (60 k-points, 9 steps) and 17 s (192 k-points, 2 steps) on 16 vCPUs (AMD EPYC).", "r²SCAN+rVV10 single point with band energies, 2 runs (15 atoms, 60 k-points): 9 s (bands at 52 k-points) and 18 s (bands at 176 k-points) on 16 vCPUs (AMD EPYC).", "Together these used 20 vCPU-minutes."]}}